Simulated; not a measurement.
{"property": "migration barrier of a dopant or an impurity", "host": "ZrO2", "host_structure": "monoclinic", "guest": "B", "defect": "interstitial B", "charge": 3, "unpaired_electrons": 0, "choice_of_charge": "A rough first look in r²SCAN tried the charges +3, +1 and −1. This one was taken as the lowest of those over part of the gap. It needn't be the stable one at a given Fermi level.", "definition": "The highest point of the lowest path that was found on which the guest can travel without end in at least one direction, counted from the defect's lowest form (a form is a relaxed local minimum), at a fixed charge and spin. As for diffusion in equilibrium, the path needn't pass through that form, though a guest that starts there has to get out of it first. The guest may take a host atom's site while that atom stays beside it (within 3.3 Å for the lowest form, unless the path has a lower one, and about 4.7 Å on the way, or 0.3 Å more in the larger cell). It leaves out the energy to form the defect, and any trapping at others.", "method": "Plane-wave PAW DFT in our DFT code, on the host's r²SCAN lattice, with the supercell fixed and all atoms free. Forms were relaxed from many starts and joined by climbing-image elastic bands, in r²SCAN at 420 eV, in 96 sites with one mean-value k-point. The search then went on from its low forms and hops in 240 sites with the Γ point. In all it took 141 relaxations and 126 bands in r²SCAN. r²SCAN's barrier is from single points on the deciding structures, at 520 eV with one mean-value k-point. HSE06's adds to each of those the change from r²SCAN to HSE06 in the 96-site cell, where both relaxed the forms and the bands. HSE06 had no search of its own. The barrier has no spin polarisation. Single points at 420 eV, with the searches' k-points, then tested the lowest form and the highest saddle against r²SCAN's triplet and, if that lay under 2.5 eV above, against a start with opposite spins. Warnings about magnetism can come from those. A charged cell has a uniform background, and no correction, which would nearly cancel in a barrier. There is no zero-point, thermal, spin–orbit or added dispersion term.", "known_errors": "Against measured barriers of interstitials, r²SCAN missed 13 in covalent semiconductors, mostly silicon, by 0.11 eV on average (at worst 0.75 too low); 5 of H, Li and He in TiO₂, SnO₂ and In₂O₃ by 0.42 eV on average (at worst 1.15 too low); and 10 loosely measured ones, most in nitrides, by 0.43 eV on average (at worst 1.15 too low). HSE06 did about as well. None was of a halogen or in HfO₂, ZrO₂ or Al₂O₃, and a measured barrier can include trapping or be along a harder direction. The search can miss a lower form or path. A second one, with other random starts and twice the effort, moved 3 of 97 barriers by over 0.1 eV. VASP, on the same structures, came within 0.02 eV of 18 r²SCAN barriers of closed-shell defects in hosts with a gap, on average, and 0.11 at worst.", "migration_barrier_eV": {"r2SCAN": 0.6, "HSE06": 0.78}, "r2SCAN_barrier_is_for_travel": "along [0 0 1]", "directions": {"about": "These are r²SCAN's as relaxed, and those by extent count from form A. Directions and planes are in the conventional cell, and stand for their equivalents, which together may span more dimensions than one path does. All but the lowest had a lighter search, and so are upper bounds.", "r2SCAN_barriers_by_extent_of_travel_eV": {"along [0 0 1]": 0.6, "within the (1 0 0) plane": 1.1, "in all three dimensions": 3.06}}, "path": {"about": "Structures and energies here are r²SCAN's as relaxed, before the final single points, and energies count from form A. A letter stands for all of a form's copies by symmetry, and a hop may be taken either way. Up to five of the lowest forms are listed, with those on the path. Other atoms than those named may lie well off their sites.", "forms": {"A": {"r2SCAN_energy_eV": 0.0, "is": "B between the sites. Nearest to the guest are 4 O at 1.43 to 1.52 Å."}, "B": {"r2SCAN_energy_eV": 0.04, "is": "B between the sites. Nearest to the guest are 3 O at 1.36 to 1.39 Å."}, "C": {"r2SCAN_energy_eV": 0.07, "is": "B between the sites. Nearest to the guest are 4 O at 1.44 to 1.54 Å."}, "D": {"r2SCAN_energy_eV": 0.08, "is": "B between the sites. Nearest to the guest are 3 O at 1.37 to 1.39 Å."}, "E": {"r2SCAN_energy_eV": 0.18, "is": "B between the sites. Nearest to the guest are 3 O at 1.37 to 1.38 Å."}, "F": {"r2SCAN_energy_eV": 0.19, "is": "B between the sites. Nearest to the guest are 4 O at 1.46 to 1.54 Å."}}, "hops": [{"hop": 1, "between": ["A", "F"], "largest_moves": "B by 1.4 Å", "r2SCAN_energies_along_it_eV": [0.0, 0.31, 0.32, 0.6, 0.19], "is_the_highest": true}, {"hop": 2, "between": ["C", "F"], "largest_moves": "B by 1.0 Å", "r2SCAN_energies_along_it_eV": [0.07, 0.13, 0.14, 0.42, 0.19]}, {"hop": 3, "between": ["C", "D"], "largest_moves": "B by 0.4 Å and O by 0.4 Å", "r2SCAN_energies_along_it_eV": [0.07, 0.12, 0.18, 0.12, 0.08]}, {"hop": 4, "between": ["D", "B"], "largest_moves": "O by 0.8 Å and B by 0.7 Å", "r2SCAN_energies_along_it_eV": [0.08, 0.09, 0.31, 0.12, 0.04]}, {"hop": 5, "between": ["B", "A"], "largest_moves": "B by 0.6 Å", "r2SCAN_energies_along_it_eV": [0.04, 0.08, 0.15, 0.05, 0.0]}], "a_sequence_of_hops_that_repeats": [1, 2, 3, 4, 5], "at_the_highest_saddle": "Nearest to the guest are 3 O at 1.40 to 1.43 Å and 1 O at 2.06 Å."}, "r2SCAN_as_relaxed_by_sites_in_the_supercell_eV": {"96": 0.6, "240": 0.6, "96, for the larger cell's form and saddle": 0.6}, "structures": {"about": "The cells are the host's r²SCAN ones. The atoms are those within 4.5 Å of the guest, in Å from it, as r²SCAN relaxed them. The saddle needn't lie beside the lowest form.", "space_group": "P2_1/c (14)", "conventional_cell_ang": [[5.154, 0.0, 0.0], [0.0, 5.226, 0.0], [-0.872, 0.0, 5.259]], "supercell_ang": [[-3.41, 10.451, -10.518], [3.41, 10.451, 10.518], [14.59, 0.0, 5.259]], "lowest_form": ["B 0.00 0.00 0.00", "O 0.60 -0.75 1.06", "O -1.35 -0.38 -0.39", "O 0.10 1.46 0.26", "O 0.92 -0.09 -1.20", "Zr 2.20 0.78 0.51", "Zr -0.70 1.23 -1.97", "Zr -1.12 -2.11 0.97", "O -2.13 -0.42 2.12", "O -2.09 2.24 -0.80", "Zr -3.28 0.67 0.50", "O -1.30 -0.35 -3.18", "O 0.14 -3.47 0.18", "O 3.46 -0.45 -0.56", "Zr 2.32 -1.54 -2.18", "Zr -1.03 3.31 0.90", "O 0.59 -2.60 -2.47", "O 0.62 2.61 -2.47", "O 3.02 -0.37 2.08", "O -2.20 -2.93 -0.75", "Zr 1.48 -1.52 3.12", "O 0.29 0.00 3.77", "O 2.98 2.23 -0.77", "O -2.58 2.14 1.85", "O -0.25 -2.62 2.79", "O -0.26 2.63 2.79", "O 2.63 2.20 1.90", "Zr -1.45 1.10 3.52", "Zr -2.88 -1.57 -2.27", "O -3.85 0.02 -1.44", "O 2.99 -2.99 -0.76", "O 1.50 -0.74 -3.98", "O 2.54 -3.03 1.85", "O 0.76 4.26 1.09", "O -1.75 2.21 -3.48"], "highest_saddle": ["B 0.00 0.00 0.00", "O 0.52 0.25 1.27", "O 0.80 -0.84 -0.78", "O -1.41 -0.17 0.01", "O 0.26 1.51 -1.38", "Zr -1.39 1.31 1.70", "Zr -0.92 -2.11 -1.16", "Zr 1.75 -1.65 1.18", "O -0.07 -2.56 0.88", "Zr 2.22 0.75 -1.49", "O -1.51 -0.54 -2.51", "O -0.19 2.82 1.00", "O 3.19 -0.38 0.14", "O -2.48 2.17 0.01", "Zr -3.06 0.73 -1.54", "O 2.77 2.18 -0.03", "Zr -0.84 3.32 -0.98", "O -2.32 -0.41 2.73", "O 1.37 0.06 -3.34", "Zr -0.39 1.05 -3.66", "O -2.41 -3.04 -0.04", "O 2.67 -0.46 2.78", "O 0.37 -3.48 -1.76", "O -1.89 2.23 -2.64", "O -0.49 1.75 3.50", "Zr -3.57 -1.54 1.22", "O 2.73 -3.05 -0.04", "O 2.29 2.24 2.59", "Zr 1.28 0.75 3.87", "O -4.06 -0.85 -0.69", "Zr 1.65 3.75 1.19", "Zr 3.89 1.12 1.59", "O 3.70 -0.45 -2.46", "O 0.94 4.29 -0.80", "O 0.09 -0.83 4.39"]}, "warnings_in_any_run_including_those_set_aside": {"cutoff_below_recommended": "The cutoff of 420 eV is below the recommended 500 eV.", "lost_moment": "An atom or the cell lost its initial magnetic moment.", "changed_spin": "The magnetic moment of an atom or the cell changed by 0.0 Bohr magnetons between two SCF runs.", "neb_end_point": "The first end point is at least 0.013 eV higher than another geometry on the same side of the energy maximum, so the barrier from this end point is underestimated."}, "run_times": ["a first look at one charge, with several r²SCAN relaxations side by side, in our DFT code (97 atoms): 578 s on 16 vCPUs (AMD EPYC).", "a stretch of the search, which is many r²SCAN relaxations and elastic bands, in our DFT code, 4 runs (97 to 241 atoms): 1,091 to 6,449 s each on 16 vCPUs (AMD EPYC).", "r²SCAN single point, in our DFT code, 2 runs (97 atoms): 27 to 28 s each on 16 vCPUs (AMD EPYC).", "r²SCAN single point, at the higher cutoff and on the finer mesh, in our DFT code, 5 runs (241 atoms): 70 to 86 s each on 16 vCPUs (AMD EPYC).", "relaxations in r²SCAN and then in HSE06, in our DFT code, 3 runs (97 atoms): 101 to 121 s each on 16 vCPUs (AMD EPYC).", "elastic bands in r²SCAN and then in HSE06, with their ends' relaxations, in our DFT code, 2 runs (97 atoms): 433 to 616 s each on 16 vCPUs (AMD EPYC).", "HSE06 single point, in our DFT code (97 atoms): 62 s on 16 vCPUs (AMD EPYC).", "r²SCAN single points that test a closed shell against spin-polarised states, in our DFT code, 3 runs (97 to 241 atoms): 73 to 209 s each on 16 vCPUs (AMD EPYC)."]}